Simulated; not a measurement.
{"formula": "Ca5Pd2Au", "space_group": "I4/mcm", "property": "surface energy and work function", "of": {"face": "(1 1 0)", "terminations": ["Ca4Pd2, with Pd at 1.37 Å beneath it as cut", "Pd, with 2 Ca at 0.48 Å beneath it as cut"]}, "method": {"name": "r²SCAN on a slab", "program": "dft", "known_error": "In our r²SCAN tests, work functions were 0.2 eV too low on average and up to 0.7 (37 faces of 16 crystals), and five elements' mean surface energies within 21% of measurement; compounds' are untested."}, "notes": ["The surface stress is rough: in our test on one face of a metal, it went from 0.8 to 1.9 N/m with the mesh and the thickness.", "The cut breaks 12.7 Ca–Pd (3.03 to 3.07 Å), 7.6 Ca–Ca (3.50 to 3.70 Å), 5.1 Ca–Au (3.26 Å) and 1.3 Pd–Pd (2.73 Å) bonds per nm², for the two new faces together.", "The slab's two sides differ, so its energy and stress are their means, and any pair of numbers is in the order of the terminations.", "The slab is bare and stoichiometric. A learned potential (PET-OMat) chose its cut and starting positions, from which r²SCAN relaxed it, with its middle held. A reconstruction may have been missed, and no other thickness was tried.", "The values leave out spin–orbit coupling."], "structure": {"cell": {"a": 7.674, "c": 14.467}, "sites": [["Ca", "4c", 0, 0, 0], ["Ca", "16l", 0.1705, 0.6705, 0.1404], ["Pd", "8h", 0.3742, 0.8742, 0], ["Au", "4a", 0, 0, 0.25]], "relaxed_in": "r²SCAN", "starting_structure": "a calculated one from the Alexandria database", "slab": {"atoms": 32, "thickness_A": 10.9, "surface_cell": {"a": 9.04, "b": 9.04, "gamma": 106.3}}}, "values": {"mean_surface_energy_J_per_m2": 0.82, "work_function_eV": [2.89, 3.03], "mean_tensile_surface_stress_averaged_over_directions_N_per_m": 0.2, "outer_atoms_move_out_from_slab_middle_A": [{"Ca": -0.07, "Pd": -0.16}, {"Pd": -0.22}]}, "ground_state": {"method": "r²SCAN", "program": "dft", "energy_above_hull_meV_per_atom": 0, "magnetic_order": "none"}, "notes_on_the_results": {"notes": ["Another cut of this face gives 0.81 J/m², as the mean of its two sides.", "Another cut of this face gives 0.81 J/m²."]}, "run_times": {"this_property": ["The learned potential PET-OMat, first guess at the structure, which DFT may not use (16 atoms): 7 s on 4 vCPUs (AMD EPYC).", "The learned potential PET-OMat, screening and relaxations of candidate slabs, 3 runs (at most 112 atoms): from 58 s (1 face) to 4.4 min (13 faces) on 16 vCPUs, summing to 6.6 min.", "r²SCAN relaxation in a fixed cell, 7 runs (cell with vacuum): from 21 s (32 atoms, 25 k-points, 5 steps) to 3.1 min (64 atoms, 12 k-points, 10 steps) on 16 vCPUs, summing to 9.4 min.", "r²SCAN single point, 12 runs: from 32 s (32 atoms, 64 k-points, cell with vacuum) to 2.2 min (32 atoms, 48 k-points, cell with vacuum) on 16 vCPUs, summing to 15 min.", "Together these used 8.2 vCPU-hours.", "These runs were for 7 cuts of its faces together."]}}